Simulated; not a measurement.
{"formula": "LiMnIn4Se8", "space_group": "R3m", "property": "electric field gradients and quadrupole couplings", "method": {"name": "r²SCAN+rVV10", "program": "dft", "known_error": "In our tests on 74 crystals, none a known magnet or with a U, 83 quadrupole couplings lay typically 10% from the measured ones, but small ones can be far off, and in four salts with nearly degenerate d orbitals Fe's Mössbauer splittings were mostly 1.6 to 3 times too large."}, "notes": ["The gradients are for atoms at rest. Vzz is the tensor's principal value of largest size. A coupling is the size of eQVzz/h, for the isotope's tabulated quadrupole moment Q (Stone, IAEA, INDC(NDS)-0833, 2021). A site's number counts its element's sites in the structure's order.", "Spin–orbit coupling is left out, which can move the gradients at and beside In. In our tests it moved some heavy elements' by next to nothing, and Bi's in Bi₂Se₃ by over half.", "The gradients are those of the magnetic state, whose order, uneven filling of the orbitals or slight distortion can give a site a gradient or an asymmetry that the structure's symmetry forbids. Where it makes a site's atoms differ, the largest is given. An NQR line leaves out the hyperfine field of that order, which would split it.", "The remaining notes are on the crystal's structure and ground state.", "Without a U, r²SCAN+rVV10 can turn an insulating sulfide or selenide with moments into a metal, as r²SCAN did GaV₄S₈ in our tests, though most such metals had no gap in HSE06 either.", "r²SCAN+rVV10 can give a metal moments that are too large, or that the real one lacks, and can choose the wrong order."], "caution": "Some of these results are doubtful; see the notes after them.", "values": {"sites": {"Li": {"Vzz_1e21_V_per_m2": 0.01}, "Mn": {"Vzz_1e21_V_per_m2": 0.5, "asymmetry": 0.0, "isotope": "55Mn", "quadrupole_coupling_size_MHz": 3.98, "highest_NQR_line_MHz": 1.19}, "In1": {"Vzz_1e21_V_per_m2": 0.8, "asymmetry": 0.0, "Vzz_axis": "along c (towards a neighbouring Se)", "isotope": "115In", "quadrupole_coupling_size_MHz": 14.9, "highest_NQR_line_MHz": 2.48}, "In2": {"Vzz_1e21_V_per_m2": -0.96, "asymmetry": 0.14, "Vzz_axis": "at 16° to its shortest bond (to Se)", "isotope": "115In", "quadrupole_coupling_size_MHz": 17.8, "highest_NQR_line_MHz": 2.97}, "Se1": {"Vzz_1e21_V_per_m2": -6.35, "asymmetry": 0.0}, "Se2": {"Vzz_1e21_V_per_m2": 14.7, "asymmetry": 0.0}, "Se3": {"Vzz_1e21_V_per_m2": 15.7, "asymmetry": 0.31}, "Se4": {"Vzz_1e21_V_per_m2": -7.24, "asymmetry": 0.58}}}, "structure": {"cell": {"a": 7.935, "c": 19.131}, "sites": [["Li", "3a", 0, 0, 0], ["Mn", "3a", 0, 0, 0.3713], ["In", "3a", 0, 0, 0.7534], ["In", "9b", 0.1573, 0.8427, 0.2129], ["Se", "3a", 0, 0, 0.1302], ["Se", "3a", 0, 0, 0.6171], ["Se", "9b", 0.1507, 0.8493, 0.4596], ["Se", "9b", 0.1766, 0.8234, 0.9634]], "relaxed_in": "r²SCAN+rVV10", "starting_structure": "a calculated one from the Alexandria database"}, "ground_state": {"method": "r²SCAN+rVV10", "program": "dft", "energy_above_hull_meV_per_atom": 27, "magnetic_order": "ferromagnetic"}, "notes_on_the_results": {"notes": ["By Löwdin's projections, In1's p orbital along the axis of Vzz holds 0.50 electrons, and the two across it 0.51 each on average; In2's p orbital along the axis of Vzz holds 0.54 electrons, and the two across it 0.54 each on average. These counts move charge from anions to cations, so they compare only between sites with like neighbours, and to about 0.03 electron. In our tests an imbalance of under 0.2 electron followed the gradient poorly.", "At Li, Mn, Se1, Se2, Se3 and Se4, a coarser mesh of k-points may change the gradient by up to a quarter, or by 0.04 × 10²¹ V/m² where it is small.", "At Li the asymmetry comes out as 0.00, and 7Li's coupling and highest NQR line as 0.012 and 0.006 MHz. Only Vzz is given as a value, and it shows only that the gradient is near zero, since in a metal so small a one may be mostly the k-mesh's noise.", "The remaining notes are on the crystal's structure and ground state.", "The Mn ions lie on a symmetry axis and, by a rough count from the net moment, may have their d level partly filled. Uniform strains that split it led to no clearly lower state, but no run started from a Jahn–Teller distortion that alternates from ion to ion. So r²SCAN+rVV10 could have missed a gap that needs such a distortion, or an order of the orbitals or charges."]}, "run_times": {"this_property": ["r²SCAN+rVV10 single point with electric field gradients, 2 runs (14 atoms, spin-polarised): 78 s (7×7×7 k-mesh) and 2.5 min (8×8×8 k-mesh) on 16 vCPUs (Intel Xeon).", "r²SCAN+rVV10 single point (14 atoms, 8×8×8 k-mesh, spin-polarised): 3.2 min on 16 vCPUs (Intel Xeon).", "Together these used 1.9 vCPU-hours."]}}